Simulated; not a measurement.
{"formula": "Ba3Ge2N2", "space_group": "P2_1/m", "property": "Seebeck coefficient against doping and temperature", "of": {"carriers": "electrons"}, "method": {"name": "Boltzmann equation at a constant relaxation time, on r²SCAN's bands with spin–orbit coupling and without rVV10", "program": "The DFT code and BoltzTraP2 26.3.1", "known_error": "In our tests on six undoped semimetals at 300 K, it had the wrong sign in four, and missed the measured coefficients by 9 to 177 μV/K. In later tests with the DFT code on ScAs and WSi₂, whose bands overlap by over 1 eV, it had the right signs, and missed their small coefficients by up to 7 μV/K. Our only test on a doped crystal whose bands overlap by over 0.1 eV in r²SCAN was Cu₃SbSe₄, which is really a semiconductor, and there it missed measured coefficients by up to 340 μV/K. Our checks add no k-points between the lines that a note describes, so a value can occasionally be off by several times what they show, above all where many bands cross near an edge, as in a supercell."}, "notes": ["Each mass is that of one parabolic band with as many electrons and the same conductivity or Seebeck coefficient. Those are of the electrons alone, and count the undoped crystal's own among them.", "While one sign of carrier conducts, the coefficient depends on how the relaxation time changes with energy, and not on its length. The second set of values has scattering in proportion to the density of states, which in doped crystals missed measurements by more, nearly always falling short, and sometimes had the wrong sign. Among undoped semimetals it had the measured sign in CoSi, NbP, NbAs, TaAs and ScAs, but on r²SCAN's bands not in Fe₂VAl.", "Doping only moves the Fermi level in the static crystal's bands, which is crude at 10²¹ per cm³. Phonon drag and polarons are left out, and whether the crystal can be so doped or so heated isn't calculated."], "caution": "Some of these results are doubtful; see the notes after them.", "values": {"net_doping_per_cm3": [1e+18, 1e+19, 1e+20, 1e+21], "seebeck_coefficient_microvolt_per_K": {"300 K": [-6, -6, -5, -4], "600 K": [-13, -13, -12, -8], "900 K": [-21, -21, -20, -13]}, "seebeck_coefficient_with_scattering_by_density_of_states_microvolt_per_K": {"300 K": [-11, -11, -11, -8], "600 K": [-25, -25, -24, -16], "900 K": [-36, -36, -35, -23]}, "seebeck_coefficient_by_axis_microvolt_per_K": {"best conducting": {"300 K": [-6, -6, -6, -4], "600 K": [-14, -13, -13, -9], "900 K": [-22, -22, -21, -13]}, "second": {"300 K": [-3, -3, -3, -2], "600 K": [-6, -6, -6, -5], "900 K": [-12, -12, -12, -10]}, "third": {"300 K": [-3, -3, -3, -4], "600 K": [-6, -6, -6, -7], "900 K": [-10, -10, -10, -9]}}, "conductivity_over_relaxation_time_1e18_per_ohm_m_s": {"300 K": [79, 79, 80, 87], "600 K": [79, 79, 80, 87], "900 K": [78, 78, 79, 86]}, "conductivity_over_relaxation_time_by_axis_1e18_per_ohm_m_s": {"best conducting": {"300 K": [230, 230, 230, 250], "600 K": [230, 230, 230, 250], "900 K": [220, 220, 230, 250]}, "second": {"300 K": [8.2, 8.2, 8.2, 8.5], "600 K": [8.2, 8.2, 8.2, 8.5], "900 K": [8.1, 8.1, 8.1, 8.6]}, "third": {"300 K": [2.9, 2.9, 2.9, 3.1], "600 K": [3.0, 3.0, 3.0, 3.2], "900 K": [3.0, 3.0, 3.0, 3.2]}}, "undoped_seebeck_coefficient_microvolt_per_K": {"300 K": -6, "600 K": -13, "900 K": -21}, "undoped_seebeck_coefficient_with_scattering_by_density_of_states_microvolt_per_K": {"300 K": -11, "600 K": -25, "900 K": -37}, "undoped_seebeck_coefficient_by_axis_microvolt_per_K": {"best conducting": {"300 K": -6, "600 K": -14, "900 K": -22}, "second": {"300 K": -3, "600 K": -6, "900 K": -12}, "third": {"300 K": -3, "600 K": -6, "900 K": -11}}, "undoped_conductivity_over_relaxation_time_1e18_per_ohm_m_s": {"300 K": 79, "600 K": 79, "900 K": 78}, "undoped_conductivity_over_relaxation_time_by_axis_1e18_per_ohm_m_s": {"best conducting": {"300 K": 230, "600 K": 230, "900 K": 220}, "second": {"300 K": 8.2, "600 K": 8.2, "900 K": 8.1}, "third": {"300 K": 2.9, "600 K": 3.0, "900 K": 3.0}}, "undoped_carriers_of_each_sign_per_cm3": {"300 K": 3.3e+21, "600 K": 3.3e+21, "900 K": 3.3e+21}, "fermi_level_above_the_conduction_band_bottom_eV": {"300 K": [0.41, 0.41, 0.42, 0.54], "600 K": [0.41, 0.41, 0.42, 0.55], "900 K": [0.41, 0.42, 0.43, 0.55]}, "conductivity_mass_in_electron_masses": {"300 K": [1.8, 1.8, 1.8, 1.9], "600 K": [1.8, 1.8, 1.8, 1.9], "900 K": [1.8, 1.8, 1.8, 1.9]}, "seebeck_mass_in_electron_masses": {"300 K": [0.42, 0.42, 0.41, 0.43], "600 K": [0.5, 0.5, 0.48, 0.43], "900 K": [0.58, 0.58, 0.57, 0.47]}, "highest_power_factor_over_relaxation_time_1e10_W_per_m_K2_s": {"300 K": null, "600 K": 1.4, "900 K": 3.6}, "doping_at_that_power_factor_per_cm3": {"300 K": null, "600 K": 1e+17, "900 K": 1e+17}, "seebeck_coefficient_at_that_power_factor_microvolt_per_K": {"300 K": null, "600 K": -13, "900 K": -21}, "overlap_of_these_bands_eV": 1.33}, "structure": {"cell": {"a": 9.627, "b": 4.016, "c": 10.111, "beta": 113.66}, "sites": [["Ba", "2e", 0.0284, 0.25, 0.1738], ["Ba", "2e", 0.6158, 0.25, 0.8572], ["Ba", "2e", 0.8129, 0.25, 0.4415], ["Ge", "2e", 0.2469, 0.25, 0.8467], ["Ge", "2e", 0.4222, 0.25, 0.4452], ["N", "2e", 0.0702, 0.25, 0.6756], ["N", "2e", 0.181, 0.25, -0.0017]], "relaxed_in": "r²SCAN+rVV10", "starting_structure": "a measured one from the Crystallography Open Database"}, "ground_state": {"method": "r²SCAN+rVV10", "program": "dft", "energy_above_hull_meV_per_atom": 0, "magnetic_order": "none"}, "notes_on_the_results": {"notes": ["The undoped crystal's own electrons and holes change the coefficient by 10 μV/K or more up to 10²¹ per cm³ at 300 K, up to 10²¹ at 600 K and up to 10²¹ at 900 K, and the second set's often at heavier doping and lower temperature too. Those values hang on the overlap, and on giving electrons and holes the same relaxation time. r²SCAN can close a real gap. HSE06 gives these bands no gap.", "The bands have an overlap of 1.33 eV, against an overlap of 1.33 eV without spin–orbit coupling. A narrow gap or an overlap can change much with the method, and these results with it.", "Within 0.3 eV of their bottom, the conduction bands have minima at the zone-boundary point k = (0, 0.5, 0.5) (one valley, shared by 2 bands). Here k is in the reciprocal axes of the conventional cell. Valleys with a barrier of under 15 meV between them count as one. Where two bands cross, the interpolation can make the crossing look like a valley.", "The sums count the calculated bands' states within 1.2 eV of the band edges, with BoltzTraP2's limit on the Fermi function's argument (fd._FD_XMAX) set to 60. For the second set, our script finds the mean squared velocity at each energy in bins of 0.005 meV, on up to eight randomly shifted k-meshes.", "BoltzTraP2 interpolated the bands from 1,262 k-points that symmetry leaves distinct, and misses further points in and around the overlap by about 1 meV. The crystal's lattice planes lie up to 9.3 Å apart, so each k-point near a band edge was put on a line of 12 across the zone, at right angles to those planes. As a check, the sums were repeated with lines of half as many, and with a Fourier series that is smoother from one line to the next, and on a coarser mesh of the interpolated bands, each time with other random shifts. That changes the given tables of Seebeck coefficients and conductivities by 3% or less, with a coefficient's size taken as at least 86 μV/K and at most 500. Any that it changes by over 5%, or doesn't give, is null, as is an axis's coefficient wherever its conductivity is. So is any mass or power factor that rests on one, or itself changes by over 10%, or whose best doping isn't settled.", "If the real crystal has a gap, even HSE06 may leave it too narrow or closed, since the structure was relaxed without one, which can move the bonds that set it.", "The undoped values hang on the overlap, and the coefficient above all on the assumption that electrons and holes have the same relaxation time.", "The values without an axis are for grains of all orientations side by side. In so low a symmetry the axes are the conductivity's principal ones, which are found anew at each doping and temperature. It can conduct under 5% as well along the second and along the third as it does at best, so the coefficient there is of little use, and a few carriers of the other sign can set it.", "The highest power factor is sought among the dopings of 10¹⁷ to 10²¹ per cm³ that give the coefficient the carriers' own sign, and leave the Fermi level within 0.5 eV of the overlap. At 600 and 900 K it is still rising at one of those limits. At 600 and 900 K its coefficient is under 100 μV/K in size, so the carriers' own conduction of heat would leave a poor thermoelectric."]}, "run_times": {"this_property": ["r²SCAN single point (14 atoms, 32 k-points): 11 s on 4 vCPUs (AMD EPYC).", "r²SCAN single point (14 atoms, 240 k-points): 18 s on 16 vCPUs (AMD EPYC).", "r²SCAN single point with band energies (14 atoms, 120 k-points, bands at 201 k-points): 28 s on 16 vCPUs (AMD EPYC).", "r²SCAN+SOC single point with band energies, 7 runs (14 atoms, 144 k-points): from 59 s (bands at 39 k-points) to 11 min (bands at 242 k-points) on 16 vCPUs, summing to 24 min.", "BoltzTraP2, band interpolation and Boltzmann transport, 4 runs (14 atoms, 13 bands): from 14 s to 35 s (both of those: 1,262 irreducible k-points) on 4 vCPUs (AMD EPYC), summing to 84 s.", "BoltzTraP2, band interpolation and search for valleys (14 atoms, 13 bands, 540 irreducible k-points): 5 s on 4 vCPUs (AMD EPYC).", "Together these used 6.7 vCPU-hours."]}}